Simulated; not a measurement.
{"material": "amorphous Ta₈₆Bi₁₄ oxide", "family": "optical oxide films and glasses", "design": {"base": "Ta", "second": "Bi", "second_percent": 14, "third": null, "third_percent": 0, "fourth": null, "fourth_percent": 0}, "nominal_atomic_percent": {"Bi": 4.17, "O": 70.24, "Ta": 25.6}, "method": "The learned potential PET-MAD-S 1.6 cooled 6 melts of about 101 atoms (starting temperature 4200 to 4500 K) at 93 to 99 K/ps, with its pressure corrected to DFT's, to 45% of their starting temperature, and then to 300 K in a few ps. r²SCAN+rVV10 then relaxed each glass's atoms and volume at 0 K. Springs kept the hot anions from pairing. So fast a quench leaves more disorder than a real glass has, and the composition may really crystallise or unmix. VASP then calculated the cells in r²SCAN+rVV10 at one k-point, without spin. A cell counts as relaxed if no force is over 0.15 eV/Å. A learned potential proposes how the ions follow a strain or a field, and directions in which it slides are pinned. That can leave one cell's modulus a fifth too high. The moduli are Voigt's averages, an upper bound. Neighbours are counted within 1.32 times the cation's usual distance to its three nearest anions, and their means are over the cations. The mean bond length averages each kind of bond's median. The formation energy is from the elements' crystals and molecules, whose runs had their own cutoff and k-meshes, with no correction. The electrons' responses are plain r²SCAN's. The spectrum is of independent electrons on a finer mesh, with the empty bands raised by HSE06's shift. Tauc's line is fitted where α is 30,000 to 200,000 per cm, and no gap is given where it ends well below the cells' lowest transitions. The index is at 633 nm, from ε∞ in a finite field, with that spectrum's dispersion.", "check_against_measurements": {"summary": "Against measurements on dense films and bulk glasses of oxides and oxynitrides, this method's mean error, and its root-mean-square error in a change, were: density 1% low and 5% (45 cases); Young's modulus 18% low and 21% (29 cases); index 1% high and 3% (34 cases); dielectric constant κ 3% low and 37% (76 cases); Tauc gap 13% low and 23% (31 cases, and 1 with no value). Over amorphous materials of all sorts, they were 1% high and 2% for 50 bond lengths, and 1% high and 13% for 53 coordination numbers. No formation energy or thermal conductivity was compared.", "properties": {"density": {"bar": "met", "least_change_taken_as_resolved": "12%"}, "Young's modulus": {"bar": "missed, with an error in a change of 21% (23% among films), against a bar of 11% and 64% for predicting no change", "least_change_taken_as_resolved": "26%"}, "refractive index": {"bar": "missed, with an error in a change of 4.1% among films, against a bar of 3.5% and 19% for predicting no change", "least_change_taken_as_resolved": "7%"}, "dielectric constant κ": {"bar": "missed, with an error in a change of 37% (45% among films), against a bar of 15% and 90% for predicting no change", "least_change_taken_as_resolved": "57%"}, "Tauc gap": {"bar": "missed, with an error in a change of 23%, against a bar of 9% and 39% for predicting no change", "least_change_taken_as_resolved": "26%"}, "mean bond length": {"bar": "missed, with an error in a change of 2.7% among films, against a bar of 2% and 22% for predicting no change", "least_change_taken_as_resolved": "4%"}, "mean coordination number": {"bar": "missed, with an error in a change of 13% (15% among films), against a bar of 10% and 69% for predicting no change", "least_change_taken_as_resolved": "17%"}}}, "density_g_per_cm3": {"mean": 7.813, "standard_error": 0.096, "cells": 6}, "youngs_modulus_gpa": {"mean": 86.762, "standard_error": 3.529, "cells": 6}, "refractive_index": {"mean": 2.142, "standard_error": 0.011, "cells": 4}, "static_dielectric_constant": {"mean": 19.417, "standard_error": 0.935, "cells": 4}, "tauc_gap_ev": {"mean": 4.489, "standard_error": 0.04, "cells": 4}, "mean_coordination": {"mean": 5.706, "standard_error": 0.048, "cells": 6}, "mean_bond_length_angstrom": {"mean": 2.015, "standard_error": 0.006, "cells": 6}, "formation_energy_ev_per_atom": {"mean": -2.874, "standard_error": 0.01, "cells": 6}, "reuss_lower_bound_on_youngs_modulus_gpa": 77.722, "neighbours": {"Bi": {"O": {"number": 5.84, "median_distance_angstrom": 2.352}}, "O": {"Bi": {"number": 0.344, "median_distance_angstrom": 2.352}, "Ta": {"number": 2.073, "median_distance_angstrom": 1.959}}, "Ta": {"O": {"number": 5.684, "median_distance_angstrom": 1.959}}}, "spectrum": {"note": "Near and below the gap it includes the defect states that so fast a quench leaves.", "photon_energy_ev": [3.5, 4.0, 4.5, 5.0, 5.5, 6.0, 6.5, 7.0, 7.5], "epsilon_2": [0.0, 0.0, 0.066, 0.676, 2.548, 4.715, 5.855, 6.135, 5.749]}, "notes_on_the_results": {"remarks": ["HSE06's highest filled and lowest empty levels at Γ, which may be a defect's, lie 4.32, 4.80, 4.20, 4.20 eV apart in the cells. It puts the six levels on each side of the gap 0.99 eV further apart, on average, than r²SCAN does.", "Tauc's line is fitted to the cells' mean r²SCAN spectrum of independent electrons, raised by that much, where α is 30,000 to 200,000 cm⁻¹. α first reaches 10,000 cm⁻¹ at 4.60 eV and 100,000 cm⁻¹ at 5.15 eV.", "The cells' own indices are 2.127, 2.119, 2.158, 2.164, and those cells' mean density is 7.718 g/cm³."]}, "run_times": ["melt and quench on the learned potential PET-MAD-S 1.6 (with VASP's single points, to correct its pressure), 6 runs (100 to 101 atoms): 5,908 to 10,156 s each on 4 vCPUs (AMD EPYC).", "r²SCAN+rVV10 relaxation in VASP, 6 runs (100 to 101 atoms): 653 to 2,848 s each on 16 vCPUs (AMD EPYC, Intel Xeon).", "r²SCAN response to a field in VASP, 4 runs (100 to 101 atoms): 1,616 to 7,521 s each on 16 vCPUs (AMD EPYC, Intel Xeon).", "r²SCAN response to a field in VASP (again, by damped steps, as the Born charges had missed their sum rule), 4 runs (100 to 101 atoms): 2,010 to 4,722 s each on 16 vCPUs (AMD EPYC, Intel Xeon).", "r²SCAN+rVV10 force constants in VASP, 4 runs (100 to 101 atoms): 665 to 822 s each on 16 vCPUs (AMD EPYC).", "r²SCAN+rVV10 elastic constants in VASP, 6 runs (100 to 101 atoms): 840 to 1,955 s each on 16 vCPUs (AMD EPYC, Intel Xeon).", "HSE06 levels in VASP, 4 runs (100 to 101 atoms): 329 to 387 s each on 16 vCPUs (AMD EPYC).", "r²SCAN optical spectrum in VASP, 4 runs (100 to 101 atoms): 619 to 2,198 s each on 16 vCPUs (AMD EPYC, Intel Xeon)."]}